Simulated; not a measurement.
{"formula": "TlInGa2Br8", "space_group": "I-4m2", "property": "orbital make-up of the electronic states", "method": {"name": "r²SCAN+rVV10, with Löwdin's projections of the states", "program": "our DFT code", "known_error": "In our tests on 61 crystals, our DFT code and VASP agreed within 0.05 eV on a centre and 1 point on a share nine times in ten, but another choice of orbitals often changes a share by 10 to 60% of itself, and typically moves a centre by 0.1 eV, or by 0.3 for an early metal's d and 0.7 for a metal's p."}, "notes": ["Our DFT code projects the states on free atoms' orbitals, made orthogonal by Löwdin's method, and our own script averages over energy, so counts and shares are approximate.", "A shell's centre is the mean energy of the middle 80% of its filled states, over all its element's atoms, and its marks are the means around their 10% and 90% points. Its count includes its share of the bonds, so a formally empty shell has one too.", "Energies are from the valence-band top, and states are counted down to −17 eV. A shell may have gaps between its marks, so its centre is a mean and needn't be a level. Weight in a distant band can pull a mark far out, and the centre too.", "The shares of the highest filled and the lowest empty state are means over any states that are degenerate with them. Those within 0.3 eV can differ, since a flatter band nearby can outweigh that state.", "The rest of the states lies in shells that aren't named, such as most elements' outer s, or in no orbital, as between the atoms.", "These states are calculated without spin–orbit coupling, which would split Br 4p, In 5p and Tl 6p.", "The remaining notes are on the crystal's structure and ground state.", "Without spin–orbit coupling, the gap in r²SCAN+rVV10 of a halide of Tl or Pb is typically about 10% too narrow.", "With spin–orbit coupling a gap in r²SCAN+rVV10 is usually too narrow, so it needn't be nearer the real one than the gap without."], "values": {"filled_shells": {"Tl 6s": {"electrons_per_atom": 2.0, "centre_eV": -3.62, "lower_mark_eV": -5.1, "upper_mark_eV": -0.9}, "Tl 6p": {"electrons_per_atom": 0.8, "centre_eV": null, "lower_mark_eV": null, "upper_mark_eV": -1.6}, "In 5s": {"electrons_per_atom": 1.9, "centre_eV": -1.93, "lower_mark_eV": -4.4, "upper_mark_eV": -0.1}, "In 5p": {"electrons_per_atom": 0.8, "centre_eV": null, "lower_mark_eV": null, "upper_mark_eV": -1.7}, "Ga 4s": {"electrons_per_atom": 0.9, "centre_eV": -7.76, "lower_mark_eV": -15.0, "upper_mark_eV": -5.5}, "Ga 4p": {"electrons_per_atom": 1.6, "centre_eV": null, "lower_mark_eV": null, "upper_mark_eV": -2.6}, "Br 4p": {"electrons_per_atom": 5.3, "centre_eV": -2.03, "lower_mark_eV": -4.3, "upper_mark_eV": -1.1}}, "shares_within_0.3_eV_of_the_valence_band_top_percent": {"Br 4p": 48, "In 5s": 46, "Ga 4p": 1, "Tl 6s": 1, "Ga 4s": 1, "the rest": 2}, "shares_within_0.3_eV_of_the_conduction_band_bottom_percent": {"Ga 4s": 32, "Br 4p": 25, "In 5p": 19, "Tl 6p": 11, "Ga 4p": 2, "the rest": 11}, "shares_of_the_highest_filled_state_percent": {"Br 4p": 48, "In 5s": 47, "Ga 4p": 1, "Tl 6p": 1, "the rest": 2}, "shares_of_the_lowest_empty_state_percent": {"In 5p": 34, "Ga 4s": 31, "Br 4p": 23, "Ga 4p": 2, "the rest": 11}}, "structure": {"cell": {"a": 10.2, "c": 8.393}, "sites": [["Tl", "2a", 0, 0, 0], ["In", "2c", 0, 0.5, 0.25], ["Ga", "2b", 0, 0, 0.5], ["Ga", "2d", 0, 0.5, 0.75], ["Br", "8i", 0.1853, 0, 0.6647], ["Br", "8i", 0.3163, 0, 0.0837]], "relaxed_in": "r²SCAN+rVV10", "starting_structure": "a calculated one from the Alexandria database"}, "ground_state": {"method": "r²SCAN+rVV10", "program": "our DFT code", "energy_above_hull_meV_per_atom": 41, "magnetic_order": "none"}, "notes_on_the_results": {"notes": ["Part of Tl 6p lies far down, among the s bands, which pull its lower mark down to −14.7 eV, and can pull its centre too, which comes out at −4.78 eV, so neither is given as a value.", "Part of In 5p lies far down, among the s bands, which pull its lower mark down to −14.6 eV, and can pull its centre too, which comes out at −4.61 eV, so neither is given as a value.", "Part of Ga 4p lies far down, among the s bands, which pull its lower mark down to −14.7 eV, and can pull its centre too, which comes out at −6.58 eV, so neither is given as a value."]}, "run_times": {"this_property": ["Our DFT code, r²SCAN+rVV10 single point with density of states (12 atoms, 4×4×4 k-mesh, 9×9×9 k-mesh for the density of states): 61 s on 16 vCPUs (Intel Xeon)."]}}